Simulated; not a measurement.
{"formula": "BaZnVF7", "space_group": "P2_1/c", "property": "electric field gradients and quadrupole couplings", "method": {"name": "r²SCAN+U (U = 1 eV on V)", "program": "dft", "known_error": "In our tests on 74 crystals, none a known magnet or with a U, 83 quadrupole couplings lay typically 10% from the measured ones, but small ones can be far off, and in four salts with nearly degenerate d orbitals Fe's Mössbauer splittings were mostly 1.6 to 3 times too large."}, "notes": ["The gradients are for atoms at rest. Vzz is the tensor's principal value of largest size. A coupling is the size of eQVzz/h, for the isotope's tabulated quadrupole moment Q (Stone, IAEA, INDC(NDS)-0833, 2021). A site's number counts its element's sites in the structure's order.", "The gradients are those of the magnetic state, whose order, uneven filling of the orbitals or slight distortion can give a site a gradient or an asymmetry that the structure's symmetry forbids. Where it makes a site's atoms differ, the largest is given. An NQR line leaves out the hyperfine field of that order, which would split it.", "The remaining notes are on the crystal's structure and ground state.", "In our tests on five chlorides and bromides, the gap in r²SCAN with a U was up to 1.5 eV too narrow. We have tested no fluoride, whose gap may be several eV too narrow.", "r²SCAN+U can choose the wrong magnetic order, or give one to a crystal that really has none."], "caution": "Some of these results are doubtful; see the notes after them.", "structure": {"cell": {"a": 5.583, "b": 9.914, "c": 9.544, "beta": 92.86}, "sites": [["Ba", "4e", 0.2398, 0.183, 0.0014], ["Zn", "4e", 0.1965, 0.6009, 0.8117], ["V", "4e", 0.3035, 0.6118, 0.1893], ["F", "4e", 0.0201, 0.7053, 0.2448], ["F", "4e", 0.1134, 0.5422, 0.6245], ["F", "4e", 0.1324, 0.0553, 0.6272], ["F", "4e", 0.2442, 0.692, 0.0026], ["F", "4e", 0.3923, 0.0566, 0.3786], ["F", "4e", 0.3876, 0.5411, 0.3667], ["F", "4e", 0.4765, 0.7194, 0.7518]], "relaxed_in": "r²SCAN+U (U = 1 eV on V)", "starting_structure": "a calculated one from the Materials Project"}, "values": {"sites": {"Ba": {"Vzz_1e21_V_per_m2": -5.94, "asymmetry": 0.79, "isotope": "137Ba", "quadrupole_coupling_size_MHz": 33.9, "highest_NQR_line_MHz": 18.6}, "Zn": {"Vzz_1e21_V_per_m2": -4.0, "asymmetry": 0.9, "isotope": "67Zn", "quadrupole_coupling_size_MHz": 11.8, "highest_NQR_line_MHz": 3.18}, "V": {"Vzz_1e21_V_per_m2": -9.6, "asymmetry": 0.19, "Vzz_axis": "towards a neighbouring F", "isotope": "51V", "quadrupole_coupling_size_MHz": 12.1, "highest_NQR_line_MHz": 2.58}, "F1": {"Vzz_1e21_V_per_m2": 4.62, "asymmetry": 0.07}, "F2": {"Vzz_1e21_V_per_m2": 6.64, "asymmetry": 0.5}, "F3": {"Vzz_1e21_V_per_m2": 7.35, "asymmetry": 0.84}, "F4": {"Vzz_1e21_V_per_m2": 6.9, "asymmetry": 0.26}, "F5": {"Vzz_1e21_V_per_m2": 7.83, "asymmetry": 0.92}, "F6": {"Vzz_1e21_V_per_m2": 5.86, "asymmetry": 0.38}, "F7": {"Vzz_1e21_V_per_m2": -4.78, "asymmetry": 0.71}}}, "ground_state": {"method": "r²SCAN+U", "program": "dft", "energy_above_hull_meV_per_atom": 0, "magnetic_order": "ferromagnetic", "kind_of_order_is_decided_in_this_method": false}, "notes_on_the_results": {"notes": ["By Löwdin's projections, V's d orbitals hold 3.09 electrons, and dxy + dx²−y² − (dxz + dyz)/2 − dz² is −0.76, with z along the axis of Vzz. These counts move charge from anions to cations, so they compare only between sites with like neighbours, and to about 0.03 electron. A positive imbalance makes Vzz more positive, but uneven p orbitals, which aren't counted, often outweigh it.", "Where the asymmetry is near 1, Vzz's sign and axis say little.", "The remaining notes are on the crystal's structure and ground state.", "The magnetic order is undecided, since the lowest states are too close to rank with confidence.", "The gap depends on the order: in r²SCAN+U and on the same k-points, another state, with opposed spins and no net moment, has a gap that is 0.05 eV wider.", "The electrons with a U may settle in several states, and this is the lowest that a search found in this cell."]}, "run_times": {"this_property": ["r²SCAN+U single point with electric field gradients (40 atoms, 84 k-points, spin-polarised): 1.8 min on 16 vCPUs (AMD EPYC).", "r²SCAN+U single point (40 atoms, 84 k-points, spin-polarised): 4.7 min on 16 vCPUs (AMD EPYC).", "Together these used 1.7 vCPU-hours."]}}